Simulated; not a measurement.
{"formula": "Pd5Pt4Ag", "space_group": "P4/mmm", "property": "plasma frequency and Fermi velocity", "method": {"name": "r²SCAN", "program": "The DFT code and BoltzTraP2 26.3.1", "known_error": "In our tests on 28 metals, its plasma frequencies missed the measured ones by 13% in the median and were mostly too high, most of all in the magnets Fe and FeSn, at 1.7 and 2.6 times the measured."}, "notes": ["BoltzTraP2 interpolated the bands from 5780 irreducible k-points. The sums over the Fermi surface are at 300 K, without spin–orbit coupling. The plasma frequency is Drude's, unscreened. All electrons are taken to have one mean free path λ, which isn't calculated. Correlations that make electrons heavier are left out.", "These are the figures of the magnetic order that is given, and can change much with that order."], "caution": "The crystal's structure or ground state is in some doubt; see the notes after the results.", "structure": {"cell": {"a": 2.773, "c": 19.843}, "sites": [["Pd", "1a", 0, 0, 0], ["Pd", "2g", 0, 0, 0.1979], ["Pd", "2g", 0, 0, 0.3957], ["Pt", "2h", 0.5, 0.5, 0.0992], ["Pt", "2h", 0.5, 0.5, 0.2965], ["Ag", "1d", 0.5, 0.5, 0.5]], "relaxed_in": "r²SCAN", "starting_structure": "a calculated one from the Alexandria database"}, "values": {"plasma_frequency_eV": 5.8, "rms_fermi_velocity_1e5_m_per_s": 3.85, "resistivity_times_mean_free_path_1e-16_ohm_m2": 7.23, "lowest_plasma_frequency_eV": 4.56, "highest_plasma_frequency_eV": 6.32, "resistivity_times_mean_free_path_along_best_axis_1e-16_ohm_m2": 5.81, "resistivity_times_mean_free_path_along_worst_axis_1e-16_ohm_m2": 14.1, "spin_polarisation_of_current_percent": 10}, "ground_state": {"method": "r²SCAN", "program": "dft", "energy_above_hull_meV_per_atom": 16, "magnetic_order": "ferromagnetic", "kind_of_order_is_decided_in_this_method": false}, "notes_on_the_results": {"notes": ["The plasma frequency is 6.32 eV in the ab plane and 4.56 along c, with a root mean square of 5.80.", "The resistivity times λ is 5.81 × 10⁻¹⁶ Ω m² in the ab plane and 14.1 along c, with a harmonic mean of 7.23.", "The mean plasma frequency is 4.30 eV for the majority spin and 3.89 eV for the minority spin, which add in squares. In these sums the two spins have 0.55 and 0.78 states per eV and atom, with root-mean-square velocities of 4.45 and 3.37 × 10⁵ m/s. With one relaxation time, the current's spin polarisation is 10%, in favour of the majority spin.", "The remaining notes are on the crystal's structure and ground state.", "The magnetic order is undecided, since the lowest states are too close to rank with confidence. DFT often gives a metal weak moments that the real one lacks, so this one's may not be real.", "The moments vanish in a run with spin–orbit coupling, so the magnetic order that is given may exist only without it."]}, "run_times": {"this_property": ["r²SCAN single point with band energies, 34 runs (10 atoms, 676 k-points, spin-polarised): from 23 s (bands at 325 k-points) to 51 s (bands at 320 k-points) on 16 vCPUs, summing to 19 min.", "BoltzTraP2, band interpolation and Boltzmann transport, 5 runs (10 atoms, 47 bands): from 35 s (77 irreducible k-points) to 81 s (2,275 irreducible k-points) on 4 vCPUs (Intel Xeon), summing to 4.2 min.", "BoltzTraP2, band interpolation and Boltzmann transport (10 atoms, 47 bands, 5,780 irreducible k-points): 5.2 min on 32 vCPUs (AMD EPYC).", "Together these used 8.0 vCPU-hours."]}}